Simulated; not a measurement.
{"formula": "Tl6SeI4", "space_group": "P4/mnc", "property": "relaxed structure and ground state", "method": {"name": "r²SCAN", "program": "VASP 6.6.1", "in_general": "The crystal is relaxed with density functional theory in VASP, a plane-wave PAW code, using r²SCAN, a meta-GGA functional, with spin. DFT starts from a learned potential's guess (PET-MAD or PET-OMat) where that lies near the starting structure, and from the starting structure too where the guess goes far. A few collinear magnetic orders are tried wherever a moment survives, and the relaxation keeps the starting symmetry unless such an order lowers it. All this is at 0 K, for perfectly ordered crystals, without zero-point energy, spin–orbit coupling, a Hubbard U or long-range dispersion forces. VASP gives the energies, forces and stresses, and our own optimiser moves the atoms and the cell, with the stress corrected for the finite cutoff.", "caveats": ["Spin–orbit coupling, which is left out, may narrow this gap. In our tests on 202 insulators with thallium, pooled over methods from PBE and r²SCAN to hybrids and G₀W₀, it took 0.15 eV off the gap in the median, and up to 1.0."]}, "structure": {"cell": {"a": 9.34, "c": 9.844}, "sites": [["Tl", "4e", 0, 0, 0.3027], ["Tl", "8h", 0.1026, 0.3132, 0], ["Se", "2a", 0, 0, 0], ["I", "8g", 0.1675, 0.6675, 0.25]], "relaxed_in": "r²SCAN", "starting_structure": "a measured one from the Crystallography Open Database", "before_relaxation": {"space_group": "P4/mnc", "cell": {"a": 9.178, "c": 9.675}, "sites": [["Tl", "4e", 0, 0, 0.3054], ["Tl", "8h", 0.1095, 0.317, 0], ["Se", "2a", 0, 0, 0], ["I", "8g", 0.163, 0.663, 0.25]]}}, "values": {"volume_Å3_per_atom": 39.03, "density_g_per_cm3": 7.01, "formation_energy_eV_per_atom": -0.689, "cohesive_energy_eV_per_atom": 2.51, "band_gap_eV": 1.9, "least_direct_gap_eV": 1.9, "magnetic_order": "none"}, "measured": ["Measured at an unlisted temperature: a = 9.178 Å and c = 9.675 Å (Johnsen et al., Journal of the American Chemical Society, 2011; COD 4106340). The relaxed volume is 5.4% larger. In the measured cell, the relaxed fractional coordinates put every atom within 0.08 Å of its measured place."], "notes_on_the_results": {"notes": ["Relaxed Tl₆SeI₄: space group P4/mnc, 22 atoms in the primitive cell, 39.03 Å³ per atom, 7.01 g/cm³", "Neighbours: Tl1 has 1 Se at 2.98 Å and 4 I at 3.52 Å. Tl2 has 1 Se at 3.08 Å, 6 I (2 at 3.53, 2 at 3.54 and 2 at 4.17 Å) and 1 Tl at 3.98 Å. Se has 6 Tl (2 at 2.98 and 4 at 3.08 Å). I has 8 Tl (6 at 3.52 to 3.54 and 2 at 4.17 Å). The shortest Tl–Tl distance is 3.89 Å.", "Formation energy: −0.689 eV per atom, from hcp Tl (space group P6_3/mmc), trigonal Se (space group P3_121) and solid I₂ (space group Cmce).", "Magnetism: no moments survive from a start with parallel spins.", "Band gap (r²SCAN): 1.90 eV, direct, at Γ. Spin–orbit coupling, which is left out, may narrow this gap. In our tests on 202 insulators with thallium, pooled over methods from PBE and r²SCAN to hybrids and G₀W₀, it took 0.15 eV off the gap in the median, and up to 1.0."]}, "run_times": {"this_calculation": ["VASP, r²SCAN single point (22 atoms, 8 k-points, spin-polarised, light settings): 10 min on 4 vCPUs (AMD EPYC).", "The learned potential PET-OMat, finite-difference Hessian to precondition DFT's relaxation, 2 runs (22 atoms): 13 s each on 4 vCPUs (AMD EPYC).", "VASP, r²SCAN relaxation, 2 runs (22 atoms): 11 min (8 k-points, 4 steps) and 14 min (36 k-points, 3 steps) on 16 vCPUs (Intel Xeon).", "VASP, r²SCAN single point with band energies (22 atoms, 3×3×3 k-mesh, bands at 57 k-points): 16 min on 16 vCPUs (AMD EPYC).", "Together these used 12 vCPU-hours."]}}